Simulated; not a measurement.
{"formula": "Cs2Cu2PaS4", "space_group": "C2/m", "property": "relaxed structure and formation energy", "method": {"name": "r²SCAN+rVV10", "program": "dft", "known_error": "On compounds of Pa to Cm in our tests, with or without rVV10, it missed over 50 measured formation enthalpies by 0.07 to 0.08 eV per atom and 147 volumes by 2.2% on average. Its competing phases and elements may have used any of our builds. Put on one zero, their energies agreed within 0.13 meV per atom in nine of ten, but about one magnetic run in fifty ended in another state."}, "notes": ["A learned potential took the relaxation's first steps, and DFT finished it. No distortion of lower symmetry was looked for, except any that an order of spins or orbitals brings, so the crystal may be unstable against one.", "The values with spin–orbit coupling rest on a further run, with no atom moved and the spins started along c. All the others leave it out. With Pa to Cm we haven't tested the coupling's effect on the formation energy against measurement, and it can differ much between functionals and between programs.", "The hull is built from a list of measured and predicted phases of these elements, in the same method. Most of those were relaxed by a learned potential and then loosely by DFT, which in a few left the potential's cell as it was.", "In our tests the cohesive energies of 22 transition metals missed by 0.4 eV per atom on average, and a compound carries its elements' errors in proportion.", "In our tests the cohesive energies of Th to Cm missed by up to 1 eV per atom.", "A label such as S1 counts that element's sites, in the structure's order.", "The formation energy is relative to bcc Cs, fcc Cu, tetragonal Pa and orthorhombic S₈.", "Our list of phases has no other structure of this formula, so none was compared.", "Few compounds of Pa have been made, so a missing competing phase is likelier than usual.", "A partly filled 5f shell has several states in r²SCAN, and a calculation can end in one that is up to 0.1 eV per atom above the lowest, with another gap and another ranking of the magnetic orders.", "The moments on protactinium are the spins alone, without the orbital moment, which opposes the spin and is usually as large or larger. The real moments on protactinium, and their order, may be quite different, or they may vanish.", "Protactinium has no stable isotope, so this crystal is radioactive.", "Its gap is called direct or indirect in the zone of the magnetic cell, which is twice as large as the crystal's primitive cell and folds its bands. r²SCAN puts the filled 5f levels of protactinium too high and the empty ones too low, so the real gap may be much wider than r²SCAN's.", "Its two gaps alone don't show whether spin–orbit coupling has inverted the bands.", "r²SCAN+rVV10 can choose the wrong magnetic order, or give one to a crystal that really has none."], "structure": {"cell": {"a": 14.501, "b": 3.926, "c": 8.135, "beta": 108.2}, "sites": [["Cs", "4i", 0.1393, 0, 0.5575], ["Cu", "4i", 0.3215, 0, 0.0197], ["Pa", "2a", 0, 0, 0], ["S", "4i", 0.1951, 0, 0.1497], ["S", "4i", 0.4755, 0, 0.221]], "relaxed_in": "r²SCAN+rVV10", "before_relaxation": {"source": "a calculated one from the Alexandria database", "space_group": "C2/m", "cell": {"a": 14.656, "b": 3.998, "c": 8.227, "beta": 108.29}, "sites": [["Cs", "4i", 0.1393, 0, 0.565], ["Cu", "4i", 0.3233, 0, 0.0187], ["Pa", "2a", 0, 0, 0], ["S", "4i", 0.1945, 0, 0.147], ["S", "4i", 0.4776, 0, 0.2171]]}}, "values": {"formation_energy_eV_per_atom": -1.34, "energy_above_hull_meV_per_atom": 0, "cohesive_energy_eV_per_atom": 4.56, "band_gap_eV": 0.18, "gap_is_direct": true, "least_direct_gap_eV": 0.18, "density_g_per_cm3": 5.68, "volume_Å3_per_atom": 24.44, "magnetic_order": "antiferromagnetic", "kind_of_order_is_decided_in_this_method": true, "net_moment_μB_per_formula_unit": 0.0, "formation_energy_with_spin_orbit_eV_per_atom": -1.341, "band_gap_with_spin_orbit_eV": 0.1, "dimensions_of_bonding": 3, "is_polar": false, "nearest_neighbours_Å": {"Cu–S": 2.32, "Pa–S": 2.71, "Cs–S": 3.42}, "neighbours": {"Cs": "7 S at 3.42 to 3.65 Å", "Cu": "4 S (1 at 2.32, 2 at 2.37 and 1 at 2.39 Å), 2 Cu at 2.80 Å and 2 Pa at 3.29 Å [CuS₄ tetrahedron]", "Pa": "6 S (2 at 2.71 and 4 at 2.76 Å) and 4 Cu at 3.29 Å [PaS₆ octahedron]", "S1": "3 Cu (2 at 2.37 and 1 at 2.39 Å), 1 Pa at 2.71 Å and 3 Cs (2 at 3.42 and 1 at 3.65 Å)", "S2": "1 Cu at 2.32 Å, 2 Pa at 2.76 Å and 4 Cs (2 at 3.43 and 2 at 3.60 Å)"}, "shortest_distances_of_other_pairs_Å": {"Cs–Cu": 3.84, "Cs–Cs": 3.85, "Pa–Pa": 3.93}, "lowest_mixture_of_other_formulas": [{"formula": "CsCuPaS3", "space_group": "Cmcm", "share_of_atoms": 0.667, "formation_energy_eV_per_atom": -1.552, "structure_is_by_analogy": true}, {"formula": "CsCuS", "space_group": "Cmcm", "share_of_atoms": 0.333, "formation_energy_eV_per_atom": -0.892, "structure_is_from": "Alexandria"}], "energy_above_that_mixture_meV_per_atom": -8}, "notes_on_the_results": {"notes": ["Through its 4 S, Cu shares edges with 2 Cu and 2 Pa, and corners with 2 Cu (Cu–S–Cu 112°) and 1 Pa. Through its 6 S, Pa shares edges with 4 Cu and 2 Pa, and corners with 2 Cu. That count leaves out Cs."]}, "run_times": {"relaxation_and_ground_state": ["The learned potential PET-MAD, first guess at the structure, which DFT may not use (9 atoms): 10 s on 4 vCPUs (Intel Xeon).", "r²SCAN+rVV10 single point (9 atoms, 48 k-points, spin-polarised): 22 s on 4 vCPUs (Intel Xeon).", "r²SCAN+rVV10 single point, 22 runs: from 7 s (9 atoms, 225 k-points, light settings) to 2.1 min (18 atoms, 144 k-points, spin-polarised, light settings) on 16 vCPUs, summing to 13 min.", "r²SCAN+rVV10 relaxation (9 atoms, 200 k-points, spin-polarised, 6 steps): 33 s on 16 vCPUs (Intel Xeon).", "r²SCAN+rVV10 single point with band energies, 4 runs (18 atoms, spin-polarised): from 9 s (40 k-points, bands at 9 k-points) to 2.3 min (240 k-points, bands at 112 k-points) on 16 vCPUs, summing to 4.1 min.", "r²SCAN+rVV10+SOC single point with band energies, 2 runs (18 atoms, 40 k-points): 42 s (with a search for the band edges over many further k-points) and 58 s (bands at 9 k-points) on 16 vCPUs (Intel Xeon).", "Together these used 5.1 vCPU-hours."]}}